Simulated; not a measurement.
{"formula": "Ba2BiInSe5", "space_group": "Cmc2_1", "property": "relaxed structure and ground state", "method": {"name": "PBE0", "program": "dft", "in_general": "The crystal is relaxed with density functional theory in a plane-wave PAW code, using PBE0, a hybrid functional with a quarter of exact exchange, with spin. DFT starts from a learned potential's guess (PET-MAD or PET-OMat) where that lies near the starting structure, and from the starting structure too where the guess goes far. A few collinear magnetic orders are tried wherever a moment survives, and the relaxation keeps the starting symmetry unless such an order lowers it. All this is at 0 K, for perfectly ordered crystals, without zero-point energy, spin–orbit coupling, a Hubbard U or long-range dispersion forces. Here r²SCAN relaxes each crystal first and searches its magnetic orders. PBE0 then relaxes it again on a coarser k-mesh, and its energy is corrected to the usual mesh by the change that r²SCAN shows between the two. In HSE06, where we tested it, that leaves an error of about 2 meV per atom in an insulator, and up to 20 in a metal. Where both functionals give a crystal no moments and a gap of over 0.15 eV, and r²SCAN shows that the coarser mesh displaces its structure, that is corrected in the same way.", "caveats": ["Spin–orbit coupling, which is left out, may narrow this gap. In our tests on 266 insulators with bismuth, pooled over methods from PBE and r²SCAN to hybrids and G₀W₀, it took 0.45 eV off the gap in the median, and up to 1.7."]}, "structure": {"cell": {"a": 4.324, "b": 19.298, "c": 13.338}, "sites": [["Ba", "4a", 0, 0.1131, 0], ["Ba", "4a", 0, 0.1284, 0.3735], ["Bi", "4a", 0, 0.2167, 0.6618], ["In", "4a", 0, 0.4406, 0.2419], ["Se", "4a", 0, 0.0451, 0.6317], ["Se", "4a", 0, 0.2834, 0.0174], ["Se", "4a", 0, 0.3134, 0.3168], ["Se", "4a", 0, 0.3565, 0.6842], ["Se", "4a", 0, 0.4966, 0.91]], "relaxed_in": "PBE0", "starting_structure": "a measured one from the Crystallography Open Database", "before_relaxation": {"space_group": "Cmc2_1", "cell": {"a": 4.328, "b": 19.117, "c": 13.181}, "sites": [["Ba", "4a", 0, 0.1128, 0], ["Ba", "4a", 0, 0.1284, 0.3758], ["Bi", "4a", 0, 0.218, 0.6638], ["In", "4a", 0, 0.4408, 0.2426], ["Se", "4a", 0, 0.0444, 0.6325], ["Se", "4a", 0, 0.2837, 0.0185], ["Se", "4a", 0, 0.3123, 0.321], ["Se", "4a", 0, 0.3587, 0.6855], ["Se", "4a", 0, 0.4965, 0.9127]]}}, "values": {"volume_Å3_per_atom": 30.92, "density_g_per_cm3": 5.93, "formation_energy_eV_per_atom": -1.393, "band_gap_eV": 2.45, "least_direct_gap_eV": 2.79, "magnetic_order": "none"}, "measured": ["Measured at an unlisted temperature: a = 4.328 Å, b = 19.117 Å and c = 13.181 Å (Lin et al., Journal of Materials Chemistry, 2012; COD 7215114). The relaxed volume is 2.0% larger. In the measured cell, the relaxed fractional coordinates put every atom within 0.05 Å of its measured place."], "notes_on_the_results": {"notes": ["Relaxed Ba₂BiInSe₅: space group Cmc2_1, 18 atoms in the primitive cell, 30.92 Å³ per atom, 5.93 g/cm³", "Neighbours: Ba1 and Ba2 have 8 Se at 3.28 to 3.80 Å. Bi has 6 Se at 2.71 to 3.34 Å [BiSe₆ octahedron, uneven bonds, angles 84 to 97°]. In has 4 Se (1 at 2.55, 2 at 2.63 and 1 at 2.65 Å) [InSe₄ tetrahedron, angles 96 to 116°]. Se1 has 2 In at 2.63 Å (111° apart), 1 Bi at 3.34 Å and 2 Ba at 3.52 and 3.80 Å. Se2 has 2 Bi at 2.90 Å (97° apart) and 3 Ba (1 at 3.29 and 2 at 3.36 Å). Se3 has 1 In at 2.65 Å, 2 Bi at 3.05 Å and 3 Ba (2 at 3.56 and 1 at 3.65 Å). Se4 has 1 Bi at 2.71 Å and 4 Ba (2 at 3.33 and 2 at 3.34 Å). Se5 has 1 In at 2.55 Å and 4 Ba (2 at 3.28 and 2 at 3.34 Å). The shortest Bi–In distance is 3.88 Å.", "Formation energy: −1.393 eV per atom, from bcc Ba (space group Im-3m), rhombohedral Bi (space group R-3m), tetragonal In (space group I4/mmm) and trigonal Se (space group P3_121).", "Magnetism: no moments.", "r²SCAN had relaxed the crystal to 31.07 Å³ per atom.", "Band gap (PBE0): 2.45 eV, indirect, from a point near k = (0.27, 0.93, 0) to Γ. The least direct gap is 2.79 eV, at Γ. Spin–orbit coupling, which is left out, may narrow this gap. In our tests on 266 insulators with bismuth, pooled over methods from PBE and r²SCAN to hybrids and G₀W₀, it took 0.45 eV off the gap in the median, and up to 1.7. On this structure r²SCAN's gap is 1.48 eV, and its least direct gap is 1.74 eV. Here k is in the reciprocal axes of the conventional cell."]}, "run_times": {"this_calculation": ["r²SCAN single point, 4 runs (18 atoms): from 23 s (10 k-points) to 2.0 min (80 k-points) on 4 vCPUs, summing to 4.3 min.", "r²SCAN relaxation (18 atoms, 20 k-points, 7 steps): 14 s on 16 vCPUs (AMD EPYC).", "PBE0 relaxation (18 atoms, 10 k-points, 6 steps): 74 s on 16 vCPUs (AMD EPYC).", "r²SCAN single point with band energies, 2 runs (18 atoms, 20 k-points): 18 s (bands at 19 k-points) and 36 s (bands at 54 k-points) on 16 vCPUs (AMD EPYC).", "r²SCAN single point with band energies (18 atoms, 20 k-points, bands at 14 k-points): 70 s on 4 vCPUs (Intel Xeon).", "PBE0 single point with band energies (18 atoms, 24 k-points, bands at 1 k-point): 87 s on 32 vCPUs (AMD EPYC).", "Together these used 1.8 vCPU-hours."]}}